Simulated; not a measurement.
{"formula": "Cs2PtPo2", "space_group": "Immm", "property": "Bader charges", "method": {"name": "r²SCAN+rVV10, with Bader's analysis of the density", "program": "our DFT code", "known_error": "In our tests on over 100 crystals, our DFT code's and VASP's mean charges of an element differed by 0.01 e in the median, and by about 0.3 e at most, in perchlorates, where our DFT code's match a calculation with all the electrons."}, "notes": ["A Bader charge is not an oxidation state: in a salt it's usually smaller, and in an alloy it also counts how the atoms share the space.", "Our own script averages the atoms' charges, and gives any maximum of the density on a bond between two like atoms of a non-metal or metalloid to those atoms.", "The values leave out spin–orbit coupling.", "The remaining notes are on the crystal's structure and ground state.", "Nearly all the compounds of Po from which the hull is built are copies of like elements' compounds, so a missing competing phase is likelier than usual.", "Without spin–orbit coupling, the gap in r²SCAN+rVV10 of a compound of Pb, Bi or Po can be far wider than the real one, as it is in PbTe and Bi₂Te₃.", "With spin–orbit coupling a gap in r²SCAN+rVV10 is usually too narrow, so it needn't be nearer the real one than the gap without."], "values": {"mean_charges_e": {"Cs": 0.73, "Pt": -0.61, "Po": -0.42}, "mean_basin_volumes_Å3": {"Cs": 39.8, "Pt": 30.2, "Po": 44.8}}, "structure": {"cell": {"a": 4.123, "b": 8.446, "c": 11.445}, "sites": [["Cs", "4i", 0, 0, 0.294], ["Pt", "2b", 0, 0.5, 0.5], ["Po", "4g", 0, 0.2146, 0]], "relaxed_in": "r²SCAN+rVV10", "starting_structure": "a calculated one, made by putting other elements into a structure from the Materials Project or the Crystallography Open Database, with its cell estimated from like compounds, by learned potentials and a fit to DFT's volumes"}, "ground_state": {"method": "r²SCAN+rVV10", "program": "our DFT code", "energy_above_hull_meV_per_atom": 0, "magnetic_order": "none"}, "run_times": {"this_property": ["Our DFT code, r²SCAN+rVV10 single point with Bader charges (5 atoms, 288 k-points): 21 s on 4 vCPUs (Intel Xeon)."]}}